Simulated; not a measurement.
{"formula": "Zn3Sn", "space_group": "P-1", "property": "Mössbauer parameters", "of": {"nucleus": "119Sn"}, "method": {"name": "r²SCAN", "program": "dft", "known_error": "In our tests its isomer shifts missed 27 measured ones by 0.12 mm/s on average, and its splittings were typically a quarter off, and too large for tin(II)."}, "notes": ["The parameters are for atoms at rest. Velocities are for the γ ray of 23.87 keV. The splitting has the sign of eQVzz, for the excited level's tabulated quadrupole moment Q of −132 mb (Stone, IAEA, INDC(NDS)-0833, 2021).", "The isomer shift is against CaSnO₃ or SnO₂, from the density at the nucleus by a straight line that is fitted to the measured shifts of 27 sites. How well it ranks similar crystals hasn't been tested.", "Spin–orbit coupling is left out, which can move the gradients at and beside Sn. In our tests it moved some heavy elements' by next to nothing, and Bi's in Bi₂Se₃ by over half.", "The remaining notes are on the crystal's structure and ground state.", "r²SCAN puts grey tin, the reference for Sn, about 0.1 eV per atom too far below white tin, the metal (against the real difference in Mehl et al., arXiv:2010.07168). So a metal's formation energy can be about 0.1 eV too high for each Sn atom, as our fit to measured intermetallics also finds, with a wide scatter. That changes its energy above the hull only where elemental Sn is a competing phase."], "caution": "The crystal's structure or ground state is in some doubt; see the notes after the results.", "structure": {"cell": {"a": 4.47, "b": 6.148, "c": 6.324, "alpha": 114.44, "beta": 108.42, "gamma": 93.45}, "sites": [["Zn", "2i", 0.2503, 0.36, 0.3046], ["Zn", "2i", 0.2242, 0.8281, 0.6392], ["Zn", "2i", 0.2883, 0.4345, 0.7714], ["Sn", "2i", 0.212, 0.8438, 0.1807]], "relaxed_in": "r²SCAN", "starting_structure": "a calculated one from the Materials Project"}, "values": {"sites": {"Sn": {"isomer_shift_mm_per_s": 2.3, "quadrupole_splitting_mm_per_s": 0.89, "Vzz_1e21_V_per_m2": -10.4, "asymmetry": 0.43, "Vzz_axis": "at 17° to its shortest bond (to Zn)"}}}, "ground_state": {"method": "r²SCAN", "program": "dft", "energy_above_hull_meV_per_atom": 120, "magnetic_order": "none"}, "notes_on_the_results": {"notes": ["By Löwdin's projections, Sn's valence shell holds 1.81 s and 3.56 p electrons, of which the p orbital along the axis of Vzz holds 1.26 electrons, and the two across it 1.15 each on average. These counts move charge from anions to cations, so they compare only between sites with like neighbours, and to about 0.03 electron. In our tests an imbalance of under 0.2 electron followed the gradient poorly. In a few test crystals an s electron was worth about +3.6 mm/s of shift, and a p electron −0.4.", "The remaining notes are on the crystal's structure and ground state.", "The crystal's relaxation moved far from the starting structure.", "Started from a learned potential's guess instead, DFT relaxes the crystal into another form, with space group P-1 and 18.98 Å³ per atom, which is 31 meV per atom lower.", "Another structure of this formula, one from the Materials Project in space group P-1 too but with its atoms arranged differently, lies 41 meV per atom below the crystal."]}, "run_times": {"this_property": ["r²SCAN single point with electric field gradients, 2 runs (8 atoms): 35 s (1,400 k-points) and 85 s (3,024 k-points) on 16 vCPUs (Intel Xeon).", "r²SCAN single point (8 atoms, 640 k-points): 12 s on 16 vCPUs (AMD EPYC).", "Together these used 35 vCPU-minutes."]}}